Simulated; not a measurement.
{"formula": "TbNiAl4", "space_group": "Cmcm", "property": "electric field gradients and quadrupole couplings", "method": {"name": "r²SCAN", "program": "our DFT code", "known_error": "In our tests on 74 crystals, 83 quadrupole couplings of various elements lay typically 10% from the measured ones, and within 25% four times in five, though small ones can be far off."}, "notes": ["The gradients are for atoms at rest. Vzz is the tensor's principal value of largest size. A coupling is the size of eQVzz/h, for the isotope's tabulated quadrupole moment Q (Stone, IAEA, INDC(NDS)-0833, 2021). A site's number counts its element's sites in the structure's order.", "The gradient at Ni is less sure than the known error says. In our repeats of gradients over 0.3 × 10²¹ V/m² that passed our other checks, our DFT code's and VASP's sizes differed by over a quarter at 17 of 48 sites of Ni and 12 of 44 of Ir, against 4% of all others.", "In our tests on five metals of lanthanides with 4f in the core, each relaxed in both codes, our DFT code's and VASP's gradients at atoms other than the lanthanide and Pt differed by up to a quarter, and small ones and their asymmetries by more.", "Any hyperfine field from the 4f moments of Tb is left out.", "The remaining notes are on the crystal's structure and ground state.", "Tb is calculated as trivalent, with its 4f electrons held in the core, so their moment and levels are left out. Its PAW file is pslibrary's, regenerated with an added f projector that was set by agreement with VASP."], "caution": "Some of these results are doubtful; see the notes after them.", "structure": {"cell": {"a": 4.047, "b": 15.391, "c": 6.573}, "sites": [["Tb", "4c", 0, 0.3828, 0.25], ["Ni", "4c", 0, 0.7263, 0.25], ["Al", "4a", 0, 0, 0], ["Al", "4c", 0, 0.5774, 0.25], ["Al", "8f", 0, 0.1898, 0.0532]], "relaxed_in": "r²SCAN", "starting_structure": "a calculated one from the Materials Project"}, "values": {"sites": {"Tb": {"Vzz_1e21_V_per_m2": null}, "Ni": {"Vzz_1e21_V_per_m2": -1.86, "asymmetry": 0.96, "isotope": "61Ni", "quadrupole_coupling_size_MHz": 7.3, "highest_NQR_line_MHz": 4.17}, "Al1": {"Vzz_1e21_V_per_m2": 1.52, "asymmetry": 0.85, "Vzz_axis": "at 47° to its shortest bond (to Al)", "isotope": "27Al", "quadrupole_coupling_size_MHz": 5.4, "highest_NQR_line_MHz": 1.46}, "Al2": {"Vzz_1e21_V_per_m2": -3.55, "asymmetry": 0.1, "Vzz_axis": "along b (towards a neighbouring Ni)", "isotope": "27Al", "quadrupole_coupling_size_MHz": 12.6, "highest_NQR_line_MHz": 3.77}, "Al3": {"Vzz_1e21_V_per_m2": 2.15, "asymmetry": 0.72, "Vzz_axis": "along b", "isotope": "27Al", "quadrupole_coupling_size_MHz": 7.62, "highest_NQR_line_MHz": 2.11}}}, "ground_state": {"method": "r²SCAN", "program": "our DFT code", "energy_above_hull_meV_per_atom": 0, "magnetic_order_without_4f_moments": "none"}, "notes_on_the_results": {"notes": ["In 10²¹ V/m², Vzz comes out as +10.1 (asymmetry 0.12) at Tb. That isn't given as a value, since the 4f electrons are frozen as a round shell, which leaves out their own gradient.", "By Löwdin's projections, Al1's p orbital along the axis of Vzz holds 0.65 electrons, and the two across it 0.75 each on average; Al2's p orbital along the axis of Vzz holds 0.84 electrons, and the two across it 0.66 each on average; Al3's p orbital along the axis of Vzz holds 0.70 electrons, and the two across it 0.81 each on average. These counts move charge from anions to cations, so they compare only between sites with like neighbours, and to about 0.03 electron. In our tests an imbalance of under 0.2 electron followed the gradient poorly.", "At Ni, a coarser mesh of k-points may change the gradient by up to a quarter, or by 0.04 × 10²¹ V/m² where it is small.", "Where the asymmetry is near 1, Vzz's sign and axis say little."]}, "run_times": {"this_property": ["Our DFT code, r²SCAN single point with electric field gradients, 2 runs (12 atoms): 10 s (480 k-points) and 14 s (1,080 k-points) on 16 vCPUs (AMD EPYC).", "Our DFT code, r²SCAN single point (12 atoms, 480 k-points): 9 s on 16 vCPUs (AMD EPYC).", "Together these used 8.8 vCPU-minutes."]}}